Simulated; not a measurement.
{"formula": "Y4SbTe3", "space_group": "Pm-3m", "property": "Bader charges", "method": {"name": "r²SCAN+rVV10, with Bader's analysis of the density", "program": "our DFT code", "known_error": "In our tests on over 100 crystals, our DFT code's and VASP's mean charges of an element differed by 0.01 e in the median, and by about 0.3 e at most, in perchlorates, where our DFT code's match a calculation with all the electrons."}, "notes": ["A Bader charge is not an oxidation state: in a salt it's usually smaller, and in an alloy it also counts how the atoms share the space.", "Our own script averages the atoms' charges, and gives any maximum of the density on a bond between two like atoms of a non-metal or metalloid to those atoms.", "Electrons between the atoms, as in an electride, count as an atom's unless the density has a maximum there.", "The values leave out spin–orbit coupling."], "structure": {"cell": {"a": 6.146}, "sites": [["Y", "1a", 0, 0, 0], ["Y", "3c", 0, 0.5, 0.5], ["Sb", "1b", 0.5, 0.5, 0.5], ["Te", "3d", 0.5, 0, 0]], "relaxed_in": "r²SCAN+rVV10", "starting_structure": "a calculated one from the Alexandria database"}, "values": {"mean_charges_e": {"Y": 1.66, "Sb": -1.89, "Te": -1.59}, "mean_basin_volumes_Å3": {"Y": 17.1, "Sb": 42.4, "Te": 40.4}}, "ground_state": {"method": "r²SCAN+rVV10", "program": "our DFT code", "energy_above_hull_meV_per_atom": 14, "magnetic_order": "none"}, "run_times": {"this_property": ["Our DFT code, r²SCAN+rVV10 single point with Bader charges (8 atoms, 500 k-points): 18 s on 4 vCPUs (AMD EPYC)."]}}